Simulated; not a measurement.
{"formula": "Ni3Ga7", "space_group": "Im-3m", "property": "thermal expansion", "method": {"name": "the quasi-harmonic approximation to first order (Grüneisen's relation), by finite displacements in r²SCAN", "program": "The DFT code for the forces and stresses, with our own scripts for the phonons and their sums", "known_error": "In our test of r²SCAN on 24 metals, mostly elements, the mean coefficient near 300 K was typically 10% from the measured one, and nine in ten were within 27%."}, "notes": ["The phonons are frozen waves at one special wavevector, in a supercell of 40 atoms, with the crystal pulled and pushed by up to 0.8%.", "The modes and the stiffness are kept as at 0 K, so above 300 K a real crystal's coefficient usually rises further than these do.", "The full quasi-harmonic approximation, which lets the crystal soften as it swells, is no surer than the first order. Here the full approximation takes each frequency as a straight line in the strain. In our test on seven cubic crystals, a fifth to a third of its rise over the first-order value came from that simplification.", "In our test, a finer set of wavevectors typically moved the Grüneisen parameter of a group of modes by under 0.1, but by up to 0.4, and its mean frequency by up to 6%.", "The listed modes are at the volume of 0 K, and their Grüneisen parameters are for pressure from all sides. A single mode's is less sure than a group's, above all at a low frequency.", "Left out are defects, melting and other changes of phase, and any anharmonicity beyond the modes' shift with strain.", "A mean coefficient is over the directions, and at one temperature unless a range is named. The bulk moduli are Reuss's bound. Those at 0 and 300 K are the static lattice's at those temperatures' volumes, so they have only the softening that comes from swelling. The modes are grouped by frequency, and their Grüneisen parameters are weighted by heat capacity. Those, the thermal pressures and any compliances are at the volume of 0 K with zero-point motion, and the mean coefficient is the thermal pressure over three times the modulus there.", "The remaining notes are on the crystal's structure and ground state.", "A real form can lie above another if it is made at high pressure or temperature. DFT can also misrank two forms, as r²SCAN puts rutile above anatase, and hcp Co above bcc."], "caution": "The crystal's structure or ground state is in some doubt; see the notes after the results.", "values": {"mean_linear_expansion_at_300_K_1e-6_per_K": 13.5, "mean_linear_expansion_by_temperature_1e-6_per_K": {"100 K": 9.0, "200 K": 12.5, "300 K": 13.5, "400 K": 13.8, "500 K": 14.0, "700 K": 14.1, "1000 K": 14.2, "1300 K": 14.3}, "mean_linear_expansion_from_300_to_1000_K_1e-6_per_K": 14.0, "fully_quasi_harmonic_expansion_at_300_K_1e-6_per_K": 14.5, "mean_gruneisen_parameter_at_300_K": 1.72, "mean_frequency_by_third_of_the_modes_cm-1": {"lowest": 82, "middle": 154, "highest": 230}, "gruneisen_parameter_by_third_of_the_modes": {"lowest": 1.2, "middle": 1.9, "highest": 2.1}, "part_of_mean_expansion_by_third_of_the_modes_1e-6_per_K": {"lowest": 3.4, "middle": 4.9, "highest": 5.2}, "thermal_pressure_at_300_K_MPa_per_K": 4.6, "zero_point_swelling_percent_of_volume": 0.51, "volume_at_300_K_Å3_per_atom": 14.83, "density_at_300_K_g_per_cm3": 7.44, "static_bulk_modulus_GPa": 117, "bulk_modulus_at_0_K_GPa": 115, "bulk_modulus_at_300_K_GPa": 111, "heat_capacity_at_constant_pressure_at_300_K_J_per_K_mol_atoms": 24.4, "specific_heat_at_300_K_J_per_g_K": 0.367, "electrons_part_of_heat_capacity_J_per_K_mol_atoms": 0.2, "calculated_wavevectors": [{"at": "H", "modes_as_cm-1_and_gruneisen_parameter": [[53, -0.4], [53, -0.4], [53, -0.4], [66, 2.2], [66, 2.2], [66, 2.2], [72, 1.5], [72, 1.5], [72, 1.5], [77, 1.1], [77, 1.1], [77, 1.1], [98, 2.2], [98, 2.2], [98, 2.2], [107, 0.9], [107, 0.9], [107, 0.9], [109, 1.4], [109, 1.4], [109, 1.4], [111, 2.5], [111, 2.5], [123, 2.1], [123, 2.1], [123, 2.1], [144, 2.5], [155, 1.6], [155, 1.6], [155, 1.6], [156, 1.0], [158, 1.6], [158, 1.6], [184, 1.92], [184, 1.92], [184, 1.92], [186, 1.94], [186, 1.94], [186, 1.94], [192, 1.76], [205, 2.39], [205, 2.39], [205, 2.39], [209, 2.08], [209, 2.08], [209, 2.08], [210, 1.85], [210, 1.85], [212, 2.35], [212, 2.35], [212, 2.35], [223, 1.95], [223, 1.95], [223, 1.95], [267, 2.09], [267, 2.09], [267, 2.03], [267, 2.03], [267, 2.03], [300, 1.91]]}]}, "structure": {"cell": {"a": 8.364}, "sites": [["Ni", "12e", 0.3505, 0, 0], ["Ga", "12d", 0.25, 0, 0.5], ["Ga", "16f", 0.1609, 0.1609, 0.1609]], "relaxed_in": "r²SCAN", "starting_structure": "a calculated one from the Materials Project"}, "ground_state": {"method": "r²SCAN", "program": "dft", "energy_above_hull_meV_per_atom": 30, "magnetic_order": "none"}, "notes_on_the_results": {"notes": ["The wavevectors were chosen by the learned potentials PET-OMAD and PET-MAD, which give 16.1 and 15.3 × 10⁻⁶/K for the mean coefficient at 300 K, on structures that the potentials relaxed and DFT didn't. In our tests such a set typically missed a denser one's mean coefficient by 1%, and one time in ten by 4%.", "Modes with a negative Grüneisen parameter cancel 1% of what the rest adds to the mean coefficient.", "In DFT the crystal has no imaginary mode at the wavevectors that were calculated for these numbers, near the volume that zero-point motion gives it. The electrons are smeared by 0.25 eV, which can hide an instability that comes from states near the Fermi level. The crystal is stable throughout the zone in the learned potentials PET-OMAD, PET-MAD and PET-OMat, on structures that the potentials relaxed and DFT didn't.", "A separate calculation of its harmonic spectrum, by frozen waves, found no imaginary mode at its own wavevectors.", "The remaining notes are on the crystal's structure and ground state.", "The crystal lies 30 meV per atom above another structure of this formula, one from our own calculations in space group R-3m."]}, "run_times": {"this_property": ["The learned potential PET-OMAD, relaxation, and quasi-harmonic phonons in supercells (20-atom unit cell): 58 s on 4 vCPUs (Intel Xeon).", "The learned potential PET-MAD, relaxation, and quasi-harmonic phonons in supercells (20-atom unit cell): 99 s on 4 vCPUs (Intel Xeon).", "The learned potential PET-OMat, relaxation, and quasi-harmonic phonons in supercells (20-atom unit cell): 56 s on 4 vCPUs (Intel Xeon).", "r²SCAN single point, 10 runs (20 atoms, 5×5×5 k-mesh): 24 to 34 s each on 4 vCPUs (Intel Xeon), summing to 4.9 min.", "r²SCAN single point, 6 runs (40 atoms, 48 k-points): 57 to 77 s each on 16 vCPUs (Intel Xeon), summing to 6.6 min.", "Together these used 2.3 vCPU-hours."]}}